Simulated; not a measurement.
{"material": "amorphous Be₀.₇Hf₀.₃O₁.₃ on 4H-SiC", "family": "amorphous insulators on GaN and silicon carbide", "design": {"channel": "4H-SiC", "host": "Be", "guest": "Hf", "share": 0.3, "nitrogen": 0}, "what": "one cell of amorphous Be₀.₇Hf₀.₃O₁.₃", "formula": "Be38Hf16O70", "method": "Quenched from the melt with the learned potential PET-MAD, which also gave the vibrations, and relaxed with its cell in r²SCAN (our DFT code). The gap with vibrations is from one snapshot, so its difference from the gap at rest is noisy. A gap is at Γ. It passes over one filled level for every 20 anions, and up to as many empty ones that are spread over fewer than ten atoms. The optical permittivity is from r²SCAN in VASP.", "check_against_measurements": {"summary": "Barriers for holes were compared with 18 photoemission values from three groups, mostly of simple oxides on GaN. A change of insulator within one group's values was 0.63 eV off, against 1.03 eV for predicting no change, but among the metal oxides alone it was hardly better than predicting no change. Barriers for electrons failed the same check (1.6 eV off, no better than no change), and oxynitrides, the interface's own dipole and the other properties are unchecked.", "properties": {"barrier for holes": {"bar": "missed, with an error in a change of 0.63 eV, where 0.5 was allowed and predicting no change gives 1.03", "least_change_taken_as_resolved": "0.65 eV"}}, "failed": {"barrier for electrons": "an error in a change of 1.63 eV, against a bar of 0.50 and 1.60 for predicting no change"}}, "known_limit": "Against 12 measured cases on GaN and SiC, ten of this method's conduction edges were within about 0.8 eV, as often high as low. MgO's was about 3 eV too low, and that of an oxide of Al and Ti 1.5 eV too high. So a change in the barrier for electrons between insulators was no better than predicting none.", "caveats": ["By our own rule, a cell is partly crystallised if its cations' strongest Bragg peak is over half a perfect crystal's. Glassy ones have 0.15 to 0.4 of it, and some lie between.", "The hybrid's gaps of these glasses can miss those of real films by about 2 eV either way. Silica's is 9.9 eV against a measured 8.9 (Afanas'ev and Stesmans, 2000), and MgO's barriers on GaN are 2.3 eV for holes and 0.1 for electrons, against a measured 1.2 and 2.8 (Supardan and colleagues, 2019)."], "quench_ps": 14.7, "partly_crystallised": false, "density_g_cm3": 5.735, "optical_permittivity_zz": 3.312, "gap_ev": {"r2scan": 4.732, "hse06": 5.883, "dielectric_dependent_pbe0": 7.17, "dielectric_dependent_pbe0_with_vibrations": 6.882}, "cations": {"Be": {"anions_around": 3.579, "median_bond_angstrom": 1.594}, "Hf": {"anions_around": 6.75, "median_bond_angstrom": 2.125}}, "largest_force_left_ev_angstrom": 0.022, "structure_from_learned_potential": {"lattice_angstrom": [[10.785, 0.0, 0.0], [0.0, 10.785, 0.0], [0.0, 0.0, 10.785]], "sites_fractional": [["Be", 0.416, 0.8185, 0.1906], ["Be", 0.5171, 0.2478, 0.6068], ["O", 0.6335, 0.092, 0.1388], ["Be", 0.4435, 0.3212, 0.4315], ["O", 0.1333, 0.5234, 0.1513], ["O", 0.7788, 0.2868, 0.7009], ["O", 0.6878, 0.8958, 0.6287], ["Be", 0.9392, 0.0082, 0.5086], ["Be", 0.101, 0.3382, 0.5847], ["O", 0.6819, 0.345, 0.155], ["Be", 0.966, 0.477, 0.4561], ["O", 0.2146, 0.8641, 0.885], ["Be", 0.0038, 0.4535, 0.2064], ["O", 0.0103, 0.3278, 0.6975], ["O", 0.8505, 0.1133, 0.5132], ["O", 0.4733, 0.7777, 0.7012], ["Be", 0.1318, 0.0741, 0.2335], ["Hf", 0.2646, 0.5239, 0.5814], ["O", 0.8714, 0.0286, 0.1509], ["Be", 0.8804, 0.3892, 0.6774], ["O", 0.3117, 0.3024, 0.8962], ["O", 0.4231, 0.0581, 0.249], ["O", 0.7757, 0.1801, 0.984], ["O", 0.1205, 0.2352, 0.4811], ["Hf", 0.2039, 0.3727, 0.0397], ["Hf", 0.8459, 0.9011, 0.8032], ["O", 0.9929, 0.3997, 0.336], ["O", 0.7189, 0.262, 0.3831], ["Be", 0.3176, 0.2552, 0.7532], ["O", 0.1152, 0.4896, 0.8844], ["O", 0.9847, 0.368, 0.0737], ["Be", 0.0512, 0.273, 0.3568], ["Be", 0.6239, 0.9073, 0.4836], ["Hf", 0.4632, 0.4265, 0.8766], ["O", 0.8838, 0.5044, 0.7987], ["Be", 0.3862, 0.5573, 0.3841], ["O", 0.9232, 0.874, 0.4643], ["O", 0.5559, 0.6108, 0.1273], ["Be", 0.5172, 0.076, 0.4916], ["Be", 0.4061, 0.8557, 0.6031], ["O", 0.2065, 0.0382, 0.35], ["O", 0.7603, 0.5926, 0.9888], ["O", 0.266, 0.8784, 0.5548], ["Be", 0.8249, 0.1653, 0.6432], ["O", 0.0649, 0.0031, 0.5804], ["Be", 0.4367, 0.6617, 0.7817], ["O", 0.3613, 0.0643, 0.9546], ["Be", 0.3406, 0.7889, 0.9537], ["O", 0.3764, 0.6567, 0.4865], ["O", 0.8768, 0.6473, 0.4109], ["O", 0.7079, 0.7618, 0.8133], ["O", 0.3113, 0.7696, 0.097], ["Hf", 0.081, 0.8134, 0.5555], ["Be", 0.6282, 0.2862, 0.2794], ["O", 0.1596, 0.7177, 0.4076], ["Be", 0.7655, 0.5654, 0.482], ["O", 0.2468, 0.1205, 0.7272], ["O", 0.3166, 0.6659, 0.8674], ["O", 0.3503, 0.4323, 0.4432], ["Be", 0.1108, 0.3895, 0.7738], ["Be", 0.7268, 0.1333, 0.4382], ["Be", 0.3, 0.7735, 0.4393], ["O", 0.4329, 0.5229, 0.6999], ["Be", 0.6134, 0.7987, 0.7013], ["O", 0.3376, 0.8348, 0.3104], ["Be", 0.6447, 0.0212, 0.6875], ["Be", 0.6467, 0.2248, 0.0741], ["O", 0.5762, 0.0363, 0.8201], ["O", 0.7935, 0.0678, 0.7478], ["Hf", 0.1941, 0.69, 0.2239], ["O", 0.4065, 0.1853, 0.5069], ["O", 0.2308, 0.3641, 0.6854], ["O", 0.1065, 0.209, 0.9571], ["O", 0.7627, 0.7322, 0.1938], ["O", 0.3533, 0.5865, 0.2534], ["O", 0.5584, 0.8549, 0.1906], ["O", 0.6632, 0.5871, 0.6117], ["O", 0.6292, 0.0349, 0.3878], ["O", 0.7718, 0.8967, 0.9906], ["O", 0.5309, 0.2529, 0.9804], ["Hf", 0.9625, 0.8842, 0.0782], ["Be", 0.3271, 0.9774, 0.3076], ["O", 0.3101, 0.2431, 0.1248], ["Hf", 0.1868, 0.0476, 0.8934], ["Be", 0.5648, 0.0186, 0.243], ["Hf", 0.2261, 0.092, 0.5345], ["O", 0.8978, 0.5508, 0.1777], ["O", 0.5425, 0.6146, 0.8822], ["O", 0.4804, 0.848, 0.9505], ["Hf", 0.6593, 0.2116, 0.8258], ["Hf", 0.9621, 0.177, 0.0686], ["O", 0.3668, 0.4759, 0.0345], ["O", 0.4701, 0.273, 0.7418], ["O", 0.8411, 0.4443, 0.5347], ["O", 0.9837, 0.8005, 0.7237], ["O", 0.6832, 0.5052, 0.3701], ["O", 0.6454, 0.4048, 0.8502], ["O", 0.1089, 0.0043, 0.1064], ["Hf", 0.7084, 0.5232, 0.19], ["Hf", 0.139, 0.7009, 0.8337], ["Be", 0.5451, 0.4999, 0.6014], ["Be", 0.4225, 0.5577, 0.1343], ["O", 0.5638, 0.3723, 0.534], ["O", 0.9992, 0.7117, 0.9668], ["Hf", 0.7118, 0.5681, 0.7933], ["O", 0.6845, 0.7989, 0.4105], ["Be", 0.3898, 0.2033, 0.9961], ["O", 0.0149, 0.7636, 0.2113], ["Be", 0.4762, 0.9859, 0.9078], ["Be", 0.8232, 0.7798, 0.4364], ["Be", 0.8958, 0.6791, 0.256], ["Be", 0.6623, 0.796, 0.273], ["O", 0.1706, 0.6721, 0.6572], ["O", 0.4875, 0.2899, 0.2965], ["O", 0.9856, 0.9827, 0.9087], ["O", 0.0924, 0.4771, 0.53], ["O", 0.0508, 0.1915, 0.2372], ["Be", 0.403, 0.1992, 0.2267], ["O", 0.613, 0.135, 0.6006], ["Hf", 0.6304, 0.7516, 0.0111], ["O", 0.4816, 0.9391, 0.5202], ["Be", 0.7058, 0.3783, 0.463], ["Be", 0.7475, 0.0378, 0.0704], ["Hf", 0.9405, 0.5339, 0.9793]]}, "structure_after_r2scan": {"lattice_angstrom": [[10.588, 0.073, -0.015], [0.073, 10.76, -0.038], [-0.015, -0.038, 10.977]], "sites_fractional": [["Be", 0.4271, 0.81, 0.1922], ["Be", 0.5201, 0.2478, 0.6044], ["O", 0.6254, 0.1189, 0.1536], ["Be", 0.4455, 0.3165, 0.4291], ["O", 0.1215, 0.5323, 0.1384], ["O", 0.7715, 0.2811, 0.6904], ["O", 0.686, 0.8898, 0.622], ["Be", 0.9378, 0.0045, 0.5172], ["Be", 0.1051, 0.3443, 0.587], ["O", 0.6679, 0.3534, 0.1446], ["Be", 0.9704, 0.4814, 0.4496], ["O", 0.2132, 0.863, 0.8975], ["Be", 0.0002, 0.45, 0.205], ["O", 0.0067, 0.3369, 0.6954], ["O", 0.8462, 0.1096, 0.502], ["O", 0.4778, 0.7767, 0.6987], ["Be", 0.1209, 0.0618, 0.2501], ["Hf", 0.2688, 0.5273, 0.5797], ["O", 0.8578, 0.0364, 0.1627], ["Be", 0.8765, 0.3588, 0.6398], ["O", 0.3115, 0.307, 0.8925], ["O", 0.412, 0.0563, 0.2492], ["O", 0.769, 0.1775, 0.986], ["O", 0.1233, 0.2381, 0.4848], ["Hf", 0.2076, 0.3779, 0.038], ["Hf", 0.8518, 0.9096, 0.8199], ["O", 0.0094, 0.4042, 0.3336], ["O", 0.7253, 0.2585, 0.3587], ["Be", 0.3183, 0.2599, 0.7526], ["O", 0.1175, 0.4884, 0.8902], ["O", 0.9824, 0.3635, 0.0781], ["Be", 0.0597, 0.2745, 0.3581], ["Be", 0.6255, 0.9031, 0.4826], ["Hf", 0.4662, 0.4314, 0.8753], ["O", 0.9036, 0.5493, 0.8152], ["Be", 0.3882, 0.5472, 0.3808], ["O", 0.9229, 0.8677, 0.4773], ["O", 0.5498, 0.6341, 0.1338], ["Be", 0.5222, 0.0755, 0.4889], ["Be", 0.4122, 0.8543, 0.6004], ["O", 0.2016, 0.0275, 0.3618], ["O", 0.7566, 0.5938, 0.9987], ["O", 0.2708, 0.8728, 0.5551], ["Be", 0.7774, 0.1521, 0.6202], ["O", 0.0665, 0.0038, 0.5858], ["Be", 0.4398, 0.6629, 0.7791], ["O", 0.3575, 0.0672, 0.9492], ["Be", 0.3395, 0.7838, 0.9539], ["O", 0.3858, 0.6514, 0.4807], ["O", 0.8777, 0.6399, 0.4169], ["O", 0.7147, 0.7649, 0.8147], ["O", 0.329, 0.741, 0.0973], ["Hf", 0.0864, 0.8114, 0.5625], ["Be", 0.6247, 0.261, 0.2572], ["O", 0.164, 0.7131, 0.414], ["Be", 0.7637, 0.5576, 0.481], ["O", 0.2479, 0.1242, 0.7258], ["O", 0.3166, 0.6659, 0.8613], ["O", 0.349, 0.4265, 0.4451], ["Be", 0.1057, 0.4002, 0.7731], ["Be", 0.7423, 0.1275, 0.4038], ["Be", 0.3049, 0.768, 0.4387], ["O", 0.4399, 0.5231, 0.6968], ["Be", 0.621, 0.7939, 0.7], ["O", 0.3384, 0.8275, 0.3058], ["Be", 0.6415, 0.0109, 0.6895], ["Be", 0.6421, 0.2359, 0.0628], ["O", 0.5719, 0.0334, 0.8166], ["O", 0.792, 0.062, 0.7422], ["Hf", 0.1945, 0.6889, 0.2305], ["O", 0.4117, 0.184, 0.5085], ["O", 0.2304, 0.3702, 0.686], ["O", 0.1152, 0.2003, 0.9694], ["O", 0.7807, 0.7562, 0.1912], ["O", 0.3452, 0.571, 0.2532], ["O", 0.563, 0.87, 0.1904], ["O", 0.6753, 0.581, 0.6142], ["O", 0.6294, 0.0359, 0.3835], ["O", 0.7605, 0.9079, 0.9957], ["O", 0.5292, 0.2538, 0.9695], ["Hf", 0.9445, 0.8772, 0.102], ["Be", 0.3232, 0.971, 0.3098], ["O", 0.3172, 0.2477, 0.118], ["Hf", 0.1834, 0.0475, 0.884], ["Be", 0.5576, 0.0224, 0.2432], ["Hf", 0.2274, 0.0926, 0.5369], ["O", 0.8873, 0.5473, 0.1879], ["O", 0.5465, 0.6171, 0.88], ["O", 0.4763, 0.8498, 0.9494], ["Hf", 0.6583, 0.2099, 0.8217], ["Hf", 0.9655, 0.1699, 0.0759], ["O", 0.37, 0.4843, 0.0302], ["O", 0.4737, 0.2754, 0.7376], ["O", 0.8419, 0.4289, 0.5175], ["O", 0.9953, 0.8154, 0.738], ["O", 0.6778, 0.5068, 0.3676], ["O", 0.6545, 0.4049, 0.8518], ["O", 0.0964, 0.9854, 0.1342], ["Hf", 0.6951, 0.5238, 0.189], ["Hf", 0.1323, 0.7013, 0.8383], ["Be", 0.554, 0.4955, 0.6007], ["Be", 0.4053, 0.5896, 0.1229], ["O", 0.5701, 0.3673, 0.5284], ["O", 0.9996, 0.7243, 0.9817], ["Hf", 0.7232, 0.5679, 0.7966], ["O", 0.6858, 0.7977, 0.4046], ["Be", 0.3871, 0.2063, 0.9898], ["O", 0.0142, 0.7572, 0.2276], ["Be", 0.4708, 0.9849, 0.9024], ["Be", 0.8235, 0.7736, 0.4434], ["Be", 0.8952, 0.6754, 0.2636], ["Be", 0.6724, 0.8116, 0.2683], ["O", 0.1694, 0.6707, 0.6635], ["O", 0.4855, 0.2825, 0.2972], ["O", 0.9807, 0.9952, 0.9309], ["O", 0.0928, 0.4811, 0.531], ["O", 0.0526, 0.1878, 0.2445], ["Be", 0.3985, 0.198, 0.2237], ["O", 0.619, 0.1302, 0.6051], ["Hf", 0.6321, 0.7569, 0.0067], ["O", 0.4819, 0.9403, 0.516], ["Be", 0.7038, 0.3728, 0.4421], ["Be", 0.7389, 0.0524, 0.0784], ["Hf", 0.9456, 0.5437, 0.9955]]}, "run_times": ["r²SCAN and HSE06 on the channel's crystal in our DFT code (8 atoms): 8 s on 16 vCPUs (Intel Xeon).", "melt, quench and vibrations of the glass with PET-MAD, 6 runs (124 atoms): 1,548 to 3,564 s each on 4 vCPUs (AMD EPYC, Intel Xeon).", "r²SCAN relaxation of the glass in our DFT code, 6 runs (124 atoms): 141 to 421 s each on 16 vCPUs (AMD EPYC, Intel Xeon).", "levels of the glass in our DFT code, once with HSE06 and twice with dielectric-dependent PBE0, 6 runs (124 atoms): 295 to 444 s each on 16 vCPUs (AMD EPYC).", "melt and quench of the insulator on the channel with PET-MAD, 10 runs (295 atoms): 850 to 1,586 s each on 16 vCPUs (AMD EPYC, Intel Xeon).", "r²SCAN relaxation of the stack in our DFT code, 10 runs (391 atoms): 220 to 431 s each on 16 vCPUs (AMD EPYC, Intel Xeon)."]}